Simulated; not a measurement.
{"formula": "Zr4InSnN2", "space_group": "P-6m2", "property": "electric field gradients and quadrupole couplings", "method": {"name": "r²SCAN", "program": "dft", "known_error": "In our tests on 74 crystals, 83 quadrupole couplings of various elements lay typically 10% from the measured ones, and within 25% four times in five, though small ones can be far off."}, "notes": ["The gradients are for atoms at rest. Vzz is the tensor's principal value of largest size. A coupling is the size of eQVzz/h, for the isotope's tabulated quadrupole moment Q (Stone, IAEA, INDC(NDS)-0833, 2021). A site's number counts its element's sites in the structure's order.", "Spin–orbit coupling is left out, which can move the gradients at and beside In and Sn. In our tests it moved some heavy elements' by next to nothing, and Bi's in Bi₂Se₃ by over half.", "At Zr1, Zr2, Sn and N, a coarser mesh of k-points may change the gradient by up to a quarter, or by 0.04 × 10²¹ V/m² where it is small."], "values": {"sites": {"Zr1": {"Vzz_1e21_V_per_m2": 1.77, "asymmetry": 0.0, "isotope": "91Zr", "quadrupole_coupling_size_MHz": 7.55, "highest_NQR_line_MHz": 2.26}, "Zr2": {"Vzz_1e21_V_per_m2": 3.28, "asymmetry": 0.0, "isotope": "91Zr", "quadrupole_coupling_size_MHz": 13.9, "highest_NQR_line_MHz": 4.18}, "In": {"Vzz_1e21_V_per_m2": -24.7, "asymmetry": 0.0, "Vzz_axis": "along c", "isotope": "115In", "quadrupole_coupling_size_MHz": 461, "highest_NQR_line_MHz": 76.9}, "Sn": {"Vzz_1e21_V_per_m2": -27.8, "asymmetry": 0.0}, "N": {"Vzz_1e21_V_per_m2": -0.07, "asymmetry": 0.0, "isotope": "14N", "quadrupole_coupling_size_MHz": 0.033, "highest_NQR_line_MHz": 0.024}}}, "structure": {"cell": {"a": 3.297, "c": 14.766}, "sites": [["Zr", "2g", 0, 0, 0.3379], ["Zr", "2h", "1/3", "2/3", 0.1679], ["In", "1a", 0, 0, 0], ["Sn", "1d", "1/3", "2/3", 0.5], ["N", "2i", "2/3", "1/3", 0.2508]], "relaxed_in": "r²SCAN", "starting_structure": "a calculated one from the Open Quantum Materials Database"}, "ground_state": {"method": "r²SCAN", "program": "dft", "energy_above_hull_meV_per_atom": 43, "magnetic_order": "none"}, "notes_on_the_results": {"notes": ["By Löwdin's projections, In's p orbital along the axis of Vzz holds 1.05 electrons, and the two across it 0.64 each on average. These counts move charge from anions to cations, so they compare only between sites with like neighbours, and to about 0.03 electron. In our tests such counts followed large changes of a gradient, but not always those of about 10%."]}, "run_times": {"this_property": ["r²SCAN single point with electric field gradients (8 atoms, 3,750 k-points): 12 s on 16 vCPUs (AMD EPYC).", "r²SCAN single point with electric field gradients (8 atoms, 1,805 k-points): 28 s on 4 vCPUs (AMD EPYC).", "r²SCAN single point (8 atoms, 900 k-points): 24 s on 4 vCPUs (AMD EPYC).", "Together these used 6.7 vCPU-minutes."]}}